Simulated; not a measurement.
{"formula": "CuIr2S4", "space_group": "Fd-3m", "property": "electron–phonon coupling and superconductivity", "method": {"name": "An attempt at harmonic phonons and their coupling to the electrons by linear response in PBEsol, with spin–orbit coupling, and then at the isotropic Eliashberg equations, with an assumed μ* of 0.13, the conventional value (arXiv:cond-mat/9604124), which we take at the phonons' root mean square energy", "program": "dft"}, "notes": ["The second relaxation has no spin–orbit coupling.", "It's in PBEsol since we don't run r²SCAN's linear response with spin–orbit coupling."], "caution": "Some of these results are doubtful; see the notes after them.", "values": {"electron_phonon_coupling_lambda": null, "superconducting_temperature_K": null}, "structure": {"origin_choice": 2, "cell": {"a": 9.856}, "sites": [["Cu", "8a", 0.125, 0.125, 0.125], ["Ir", "16d", 0.5, 0.5, 0.5], ["S", "32e", 0.2599, 0.2599, 0.2599]], "relaxed_in": "r²SCAN", "starting_structure": "a measured one from the Crystallography Open Database"}, "ground_state": {"method": "r²SCAN", "program": "dft", "energy_above_hull_meV_per_atom": 0, "magnetic_order": "none"}, "notes_on_the_results": {"notes": ["No value is given. Its Fermi surface has features that are too fine for the mesh. There were 3 runs, in which the phonons' mesh, the k-points and the Fermi surface's mesh stood for supercells of the following widths. At 14, 28 and 83 Å, the Fermi surface wasn't well resolved, and λ was 0.68. At 14, 28 and 111 Å, the same happened. At 14, 28 and 152 Å, the same happened. No larger mesh was tried, by our limits on a calculation's memory and time.", "The run's numbers follow all the same. They may be far off.", "The DFT code relaxed the crystal again in PBEsol, where its volume is 2.2% smaller. Linear response gave its harmonic phonons and their coupling to the electrons, with spin–orbit coupling, on a mesh that stands for a supercell 14 Å wide. The electrons' smearing of 0.4 eV, with which the phonons were calculated, can hide a weak charge-density wave. For the sums over the Fermi surface, the phonons and their coupling were interpolated onto a much denser mesh.", "Coupling: λ = 0.68, with 0.56 states per eV per atom at PBEsol's Fermi level. The phonons that couple have a logarithmic mean of 14.9 meV and a root mean square of 21.5 meV, so λ⟨ω²⟩ = 315 meV². That product goes inversely as the mass of the atoms that move, so it weighs light atoms most, and compares the strength of scattering only between crystals of like masses. The highest phonon is 50.3 meV.", "Phonons under 12.5 meV give half of λ. By wavevector, the 47% of the zone that couples most strongly gives half. The three lowest of the 42 branches give 21%. By the atoms that move, Cu gives 0.12, Ir gives 0.36 and S gives 0.20.", "Transition: the isotropic Eliashberg equations give 3.7 K with an assumed repulsion of μ* = 0.13 at the phonons' root mean square energy, 5.1 K with 0.10 and 2.6 K with 0.16. McMillan's formula gives 4.2 K, and Allen and Dynes's 4.4 K.", "The anisotropic equations, which let the gap vary over the Fermi surface as it can in a clean crystal, and follow the density of states away from the Fermi level, give 3.5 K. At a quarter of that temperature, the middle 90% of the states at the Fermi level have gaps of 0.47 to 0.63 meV, a spread of 30% of their mean.", "The coupling makes the electrons 1 + λ = 1.68 times as heavy, and with that their heat capacity over the temperature is γ = 15.45 mJ/(mol K²) per formula unit. The bands alone give a plasma energy of E = 2.1 eV and a Fermi speed of v = 0.23 × 10⁶ m/s, in the mean over directions. Without defects, the London penetration depth is then ħc√(1 + λ)/E = 121 nm. Mitrović's fit gives a superconducting gap of Δ = 0.579 meV for the isotropic transition, and so a coherence length of ħv/(πΔ(1 + λ)) = 48.8 nm.", "With an eighth of the points on the mesh for the Fermi surface, λ comes out within 1%, and the transition within 0.1 K. The density of states on the mesh for the Fermi surface is 12% below the converged one, so λ is probably about as much too low. The figure that is given for the states at the Fermi level is the converged one, and not the mesh's. These numbers are from the run at 14, 28 and 152 Å."], "on_the_method": {"known_error": "In our tests on 11 heavy superconductors it gave 0.4 to 3.4 times the measured transition temperatures, and typically 0.8 times. Those runs had passed the checks that this one failed."}}, "run_times": {"this_property": ["PBEsol single point, 2 runs (14 atoms): 7 s (4×4×4 k-mesh) and 11 s (7×7×7 k-mesh) on 4 vCPUs (AMD EPYC).", "PBEsol relaxation (14 atoms, 6×6×6 k-mesh, 5 steps): 13 s on 4 vCPUs (AMD EPYC).", "PBEsol+SOC DFPT electron–phonon coupling with its ground state, Boltzmann resistivity and Eliashberg equations, 3 runs (14 atoms, 4×4×4 k-mesh, 2×2×2 q-mesh): from 25 min (12×12×12 fine k- and q-mesh) to 36 min (22×22×22 fine k- and q-mesh) on 60 vCPUs (AMD EPYC), summing to 86 min.", "Together these used 86 vCPU-hours."]}}